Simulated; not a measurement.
{"formula": "RbNdO2", "space_group": "R-3m", "property": "refractive index and optical absorption", "method": {"name": "r²SCAN by independent particles, moved to HSE06's gap, without excitons, local fields, phonons or spin–orbit coupling", "program": "our DFT code"}, "notes": ["The 4f electrons of Nd are held in the core, so every transition from or to them is missing, and the real crystal can absorb light below these onsets.", "Coordinates of k are in the reciprocal axes of the conventional cell.", "The remaining notes are on the crystal's structure and ground state.", "Nd is calculated as trivalent, with its 4f electrons held in the core, so their moment and levels are left out. Its PAW file is pslibrary's, regenerated with an added f projector that was set by agreement with VASP.", "The gap in r²SCAN is usually too narrow, but the 4f levels that are left out, above all Pr's and Tb's, can really lie inside a wide gap, and make the real one narrower still."], "values": {"refractive_index_at_long_wavelengths": 1.86, "electronic_permittivity": 3.45, "refractive_index_at_589_nm": 1.89, "refractive_index_at_589_nm_by_polarisation": {"across c": 1.92, "along c": 1.83}, "birefringence_at_long_wavelengths": 0.081, "birefringence_at_589_nm": 0.089, "abbe_number": 36, "onset_of_direct_absorption_at_1_per_μm_eV": 4.92, "onset_above_band_gap_eV": 0.08, "onset_of_direct_absorption_at_10_per_μm_eV": 5.31, "direct_absorption_at_589_nm_per_μm": 0, "efficiency_of_an_ideal_solar_cell_0.5_μm_thick_by_direct_absorption_percent": 0.0}, "structure": {"cell": {"a": 3.647, "c": 19.679}, "sites": [["Rb", "3a", 0, 0, 0], ["Nd", "3b", 0, 0, 0.5], ["O", "6c", 0, 0, 0.2275]], "relaxed_in": "r²SCAN", "starting_structure": "a measured one from the Crystallography Open Database"}, "ground_state": {"method": "r²SCAN", "program": "our DFT code", "energy_above_hull_meV_per_atom": 0, "magnetic_order_without_4f_moments": "none"}, "notes_on_the_results": {"notes": ["Every transition is moved up by 1.01 eV, which makes the least direct gap 4.90 eV, as in HSE06. The band gap in HSE06 is 4.84 eV, and without phonons nothing is absorbed between the two.", "The transition across r²SCAN's least direct gap, at the zone-boundary point k = (0, 0.5, 1), is weak: its Kane energy 2|p|²/m is 0.76 eV, as a mean over polarisations (1.1 across c and 0.00 along c). No transition at that point up to 3.0 eV higher has a mean Kane energy of 1 eV.", "The polarisations' onsets lie close together: their spread, from where one reaches 1 per μm to where all do, is 0.03 eV.", "Up to 12 eV, the mean ε₂, smoothed, has peaks of 3.3 at 7.4 eV and 4.9 at 9.6 eV.", "The onsets share the error of HSE06's gap. In our tests on crystals other than halides to which it gave 4 to 6 eV, HSE06 missed 14 measured band gaps by 0.4 eV on average, nearly always too narrow, and 28 edges of absorption by as much, either way."], "on_the_method": {"known_error": "We have no test with 4f electrons held in the core, and in our tests on 54 other crystals with direct gaps over 1.2 eV, it missed the refractive index measured below the gap by 3% on average."}}, "run_times": {"this_property": ["Our DFT code, HSE06 single point with band energies (4 atoms, 64 k-points, bands at 3 k-points): 10 s on 16 vCPUs (AMD EPYC).", "Our DFT code, r²SCAN single point with independent-particle optics, 2 runs (4 atoms, 256 k-points): 4 s (1 k-point for the optics, 14 empty bands) and 31 s (21 empty bands) on 4 vCPUs (AMD EPYC).", "Together these used 5.0 vCPU-minutes."]}}